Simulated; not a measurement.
{"property": "how strain changes a hop's barrier", "host": "zinc-blende ZnSe", "formula": "ZnSe", "defect": "an interstitial He", "symbol": "He_i", "method": "Plane-wave PAW DFT, in a supercell of 256 sites with one k-point away from Γ, Gaussian smearing of 0.01 eV and no symmetry, at 0 K and without vibrations, dispersion or spin–orbit coupling. The starts are the lowest form and the highest saddle of the lowest path for long-range travel that a search with elastic bands had found in r²SCAN, without strain and with an older build. r²SCAN relaxed the atoms to 0.005 eV/Å without strain, and to 0.01 at each strain of the series. The saddle, to twice those forces, came from a minimum-mode search that tested its curvature and order once but not its ends, and was mostly followed by relaxations across that mode and our own Newton steps along it. HSE06 and PBEsol each moved the atoms again, without strain. Each method has its own lattice and elastic constants, and its cutoff's middle is 450 eV in r²SCAN, 390 eV in HSE06 and 390 eV in PBEsol. Each relaxed cell was searched for lower electronic states. A strained one starts from the unstrained structure and magnetic order, so another form may come lower under strain. Dipoles come from the stress less the perfect supercell's, averaged over the defect's own symmetry.", "known_error": "This kind missed its check against measurements. The main methods missed five measured migration volumes, all small, by 93% of their mean size on average. Only one was in a host with a gap, germanium, where r²SCAN has the right sign but over twice the size. No saddle's anisotropy was checked. A migration volume can depend on the supercell's size, mostly in oxides and Ge. In r²SCAN a larger supercell changed 13 of 77 migration volumes by over 10% and 0.5 Å³, with a median of 19% among those. Ten of them were among the 32 in oxides, and two among the five in Ge.", "definitions": "Strain and stress are positive in tension. The conventional cell's a lies along x and its b in the plane of x and y, and tensors are listed as xx, yy, zz, yz, xz and xy. The elastic dipole is minus the formation energy's slope in the strain, with the atoms' chemical potentials fixed. The relaxation volume is that energy's slope in the pressure, where 1 Å³ is 6.24 meV/GPa. It's the crystal's change of volume at a fixed number of sites. An atom's listed neighbours are only its nearest, and may leave out bonds that are over about a tenth longer. The barrier is the saddle's energy over the lowest form's, which needn't lie beside it, and leaves out the defect's formation. The migration dipole is the saddle's less the mean over the lowest form's orientations, and a positive migration volume means that pressure raises the barrier. Under biaxial strain the crystal is a film on the named plane with a free face, and under uniaxial stress a bar along the named direction with free sides, both by linear elasticity. Slopes are for the printed orientation under each equivalent plane or direction. The series takes at each sign the one that lowers the energy most, as if the defect could turn, and does so for the form and the saddle separately, so it gives the easiest copy of this hop, which needn't be enough for long-range travel. The barrier's slopes hold only while a strain splits the lowest form's orientations by less than kT.", "notes": ["This charge needn't be the stable one at a given Fermi level."], "host_crystal": {"space_group": "F-43m", "a_b_c_Å": {"r²SCAN": [5.667, 5.667, 5.667], "HSE06": [5.701, 5.701, 5.701], "PBEsol": [5.634, 5.634, 5.634]}, "volume_per_atom_Å3": {"r²SCAN": 22.74, "HSE06": 23.16, "PBEsol": 22.35}, "bulk_modulus_GPa": {"r²SCAN": 65, "HSE06": 62, "PBEsol": 65}, "elastic_constants_in_r²SCAN_GPa": {"C11": 90, "C12": 53, "C44": 41}, "band_gap_eV": {"r²SCAN": 1.88, "HSE06": 2.34, "PBEsol": 1.24}, "gap_under_pressure_meV_per_GPa": {"r²SCAN": 65.6, "HSE06": 72.1, "PBEsol": 60.9}}, "lowest_form": {"charge": 0, "net_spin_μB": 0, "structure_in_r²SCAN": {"point_group_within_0.04_Å": "-43m", "in_words": "One He lies between the sites, with 4 Zn at 2.51 Å and 6 Se at 2.85 Å.", "nearest_atoms_Å": ["He 0.00 0.00 0.00", "Zn -1.45 -1.45 1.45", "Zn 1.45 1.45 1.45", "Zn 1.45 -1.45 -1.45", "Zn -1.45 1.45 -1.45", "Se 0.00 0.00 2.85", "Se 0.00 0.00 -2.85", "Se 0.00 -2.85 0.00", "Se 2.85 0.00 0.00", "Se -2.85 0.00 0.00", "Se 0.00 2.85 0.00"]}, "Bader_charges_and_volumes_in_r²SCAN": "He -0.06 e and 6.4 Å³; the perfect host's Se -0.84 e and 30.9 Å³; the perfect host's Zn +0.84 e and 14.6 Å³", "elastic_dipole_eV": {"r²SCAN": [1.8, 1.8, 1.8, 0.0, 0.0, 0.0], "HSE06": [1.7, 1.7, 1.7, 0.0, 0.0, 0.0], "PBEsol": [1.7, 1.7, 1.7, 0.0, 0.0, 0.0]}, "relaxation_volume_Å3": {"r²SCAN": 4.4, "HSE06": 4.4, "PBEsol": 4.2}}, "saddle": {"charge": 0, "net_spin_μB": 0, "structure_in_r²SCAN": {"point_group_within_0.04_Å": "3m", "in_words": "One He lies between the sites, with 3 Zn at 2.44 Å and 3 Se at 2.45 Å.", "nearest_atoms_Å": ["He 0.00 0.00 0.00", "Zn -2.25 -0.67 0.67", "Zn 0.67 2.25 0.67", "Zn 0.67 -0.67 -2.25", "Se -0.86 0.86 2.13", "Se -0.86 -2.13 -0.86", "Se 2.13 0.86 -0.86"]}, "Bader_charges_and_volumes_in_r²SCAN": "He -0.07 e and 6.3 Å³", "elastic_dipole_eV": {"r²SCAN": [3.0, 3.0, 3.0, 1.5, -1.5, 1.5], "HSE06": [2.8, 2.8, 2.8, 1.4, -1.4, 1.4], "PBEsol": [2.8, 2.8, 2.8, 1.4, -1.4, 1.4]}, "relaxation_volume_Å3": {"r²SCAN": 7.3, "HSE06": 7.3, "PBEsol": 6.9}}, "hop": {"largest_moves_between_its_ends": "He by (1.4, -1.4, 1.4) Å", "barrier_eV": {"r²SCAN": 0.65, "HSE06": 0.6, "PBEsol": 0.59}, "migration_dipole_eV": {"r²SCAN": [1.1, 1.1, 1.1, 1.5, -1.5, 1.5], "HSE06": [1.1, 1.1, 1.1, 1.4, -1.4, 1.4], "PBEsol": [1.1, 1.1, 1.1, 1.4, -1.4, 1.4]}, "migration_volume_Å3": {"r²SCAN": 2.8, "HSE06": 2.9, "PBEsol": 2.7}, "slopes_of_the_barrier": {"meV_per_%_of_biaxial_strain": {"(0 0 1), (0 1 0), (1 0 0)": {"r²SCAN": -9, "HSE06": -10, "PBEsol": -9}}, "meV_per_%_of_strain_under_uniaxial_stress": {"[1 1 0], [1 0 -1], [0 1 1]": {"r²SCAN": -19, "HSE06": -19, "PBEsol": -18}, "[1 -1 0], [0 1 -1], [1 0 1]": {"r²SCAN": 10, "HSE06": 9, "PBEsol": 9}}}, "classical_rates_with_an_assumed_prefactor_of_1e13_per_s": {"at_400_°C": {"log10_of_hops_per_s": {"r²SCAN": 8.2, "HSE06": 8.5, "PBEsol": 8.6}, "factor_at_1_GPa_of_pressure": {"r²SCAN": 0.74, "HSE06": 0.73, "PBEsol": 0.75}, "range_of_the_methods_in_decades": 0.4}}}, "agreement_of_the_methods": "Each of the defect's volumes and slopes has 3 methods. Of the 6 that aren't close to zero, they agree on every sign, and their range is a median 6% of the largest size.", "series_in_r²SCAN": {"hydrostatic_pressure": {"volume_change_%": [-1.5, 0.0, 1.5], "pressure_GPa": [1.01, 0.0, -0.94], "lowest_form": {"change_in_formation_energy_meV": [28, 0, -27], "mean_distance_from_He_to_its_4_nearest_Zn_Å": [2.497, 2.509, 2.522]}, "saddle": {"change_in_formation_energy_meV": [45, 0, -44], "mean_distance_from_He_to_its_3_nearest_Zn_Å": [2.423, 2.437, 2.452]}, "barrier_eV": [0.663, 0.645, 0.628]}, "biaxial_strain_on_(0 0 1)_unless_another_is_named": {"strain_%": [-2.0, -1.0, 0.0, 1.0, 2.0], "stress_GPa": [-1.73, -0.84, 0.0, 0.78, 1.52], "volume_change_per_unit_strain": 0.83, "lowest_form": {"change_in_formation_energy_meV": [38, 17, 0, -13, -22], "mean_distance_from_He_to_its_4_nearest_Zn_Å": [2.496, 2.503, 2.509, 2.516, 2.523]}, "saddle": {"change_in_formation_energy_meV": [50, 25, 0, -24, -48], "mean_distance_from_He_to_its_3_nearest_Zn_Å": [2.422, 2.43, 2.437, 2.445, 2.453]}, "barrier_eV": [0.657, 0.653, 0.645, 0.634, 0.619]}, "uniaxial_stress_along_[1 1 0]_unless_another_is_named": {"strain_%": [-1.0, 0.0, 1.0], "stress_GPa": [-0.83, 0.0, 0.8], "volume_change_per_unit_strain": 0.42, "lowest_form": {"change_in_formation_energy_meV": [8, 0, -7], "mean_distance_from_He_to_its_4_nearest_Zn_Å": [2.506, 2.509, 2.513]}, "saddle": {"direction": ["[1 -1 0]", null, "[1 1 0]"], "change_in_formation_energy_meV": [-2, 0, -26], "mean_distance_from_He_to_its_3_nearest_Zn_Å": [2.436, 2.437, 2.444]}, "barrier_eV": [0.635, 0.645, 0.626]}}, "run_times": ["r²SCAN relaxation and search for lower states of the perfect supercell, in the DFT code (256 atoms): 343 s on 32 vCPUs (Intel Xeon).", "r²SCAN relaxation and search for lower states, in the DFT code (257 atoms): 512 s on 32 vCPUs (AMD EPYC 9755).", "r²SCAN relaxations and searches for lower states under strain of the perfect supercell, in the DFT code, 4 runs (256 atoms): 743 to 1,732 s each on 32 vCPUs (AMD EPYC 9755, Intel Xeon 6975P-C).", "r²SCAN relaxations and searches for lower states under strain, in the DFT code (257 atoms): 3,726 s on 32 vCPUs (Intel Xeon 6975P-C).", "r²SCAN saddle search and search for lower states, in the DFT code (257 atoms): 1,945 s on 32 vCPUs (Intel Xeon 6975P-C).", "r²SCAN saddle searches and searches for lower states under strain, in the DFT code (257 atoms): 4,125 s on 32 vCPUs (AMD EPYC 9755).", "HSE06 relaxation and search for lower states of the perfect supercell, in the DFT code (256 atoms): 89 s on one H100.", "HSE06 relaxation and search for lower states, in the DFT code (257 atoms): 94 s on one H100.", "HSE06 saddle search and search for lower states, in the DFT code (257 atoms): 102 s on one H100.", "PBEsol relaxation and search for lower states of the perfect supercell, in the DFT code (256 atoms): 365 s on 32 vCPUs (AMD EPYC 9755).", "PBEsol relaxation and search for lower states, in the DFT code (257 atoms): 326 s on 32 vCPUs (AMD EPYC 9755).", "PBEsol saddle search and search for lower states, in the DFT code (257 atoms): 412 s on 32 vCPUs (AMD EPYC 9755)."]}